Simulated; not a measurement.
{"formula": "RbLaNb2O7", "space_group": "Imma", "property": "band gap", "method": {"name": "HSE06, without phonons or spin–orbit coupling, but for the values that name the coupling", "program": "dft", "known_error": "In our tests on 25 oxides of early transition metals to which it gave 2 to 4 eV, HSE06 missed the measured gap, mostly an edge of absorption, by 0.4 eV on average, and was usually too wide."}, "notes": ["HSE06's band edges were sought on its k-mesh, at points where the ground state's bands lie at or near their edges, and where its own levels pointed to a narrower gap. So a place that symmetry doesn't fix is usually taken from those bands, and is only rough.", "Coordinates of k are in the reciprocal axes of the conventional cell."], "values": {"band_gap_eV": 3.43, "gap_type": "indirect", "valence_top_at": "near k = (0.26, 0.5, 0.5)", "conduction_bottom_at": "Γ", "least_direct_gap_eV": 3.47, "least_direct_gap_at": "zone-boundary point k = (0, 1, 0)", "band_gap_with_spin_orbit_eV": 3.43}, "structure": {"cell": {"a": 5.481, "b": 22.207, "c": 5.519}, "sites": [["Rb", "4a", 0, 0, 0], ["La", "4e", 0, 0.25, 0.013], ["Nb", "8h", 0, 0.1468, 0.5045], ["O", "4e", 0, 0.25, 0.4395], ["O", "8g", 0.25, 0.1559, 0.25], ["O", "8g", 0.25, 0.6748, 0.25], ["O", "8h", 0, 0.068, 0.5495]], "relaxed_in": "r²SCAN", "starting_structure": "a calculated one from the Materials Project"}, "ground_state": {"method": "r²SCAN", "program": "dft", "energy_above_hull_meV_per_atom": 11, "band_gap_eV": 2.42, "magnetic_order": "none"}, "notes_on_the_results": {"notes": ["Spin–orbit coupling doesn't change the gap in r²SCAN on this structure, and so is taken not to change HSE06's."]}, "run_times": {"this_property": ["HSE06 single point with band energies (22 atoms, 25 k-points, bands at 7 k-points): 42 s on 16 vCPUs (AMD EPYC).", "r²SCAN+SOC single point with band energies (22 atoms, 25 k-points, with a search for the band edges over many further k-points): 31 s on 16 vCPUs (AMD EPYC).", "Together these used 19 vCPU-minutes.", "Of these, the runs added for a study of the band edges with spin–orbit coupling (methods run: r²SCAN+SOC) used 8.3 vCPU-minutes.", "A calculation may also rest on runs that weren't added for it."]}}